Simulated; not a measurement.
{"formula": "CaMnTi(PO4)3", "space_group": "Cc", "property": "Bader charges", "method": {"name": "r²SCAN+U (U = 1.7 eV on Mn and 1.4 eV on Ti), with Bader's analysis of the density", "program": "our DFT code", "known_error": "In our tests on over 100 crystals, our DFT code's and VASP's mean charges of an element differed by 0.01 e in the median, and by about 0.3 e at most, in perchlorates, where our DFT code's match a calculation with all the electrons."}, "notes": ["Sites are numbered by element in the order of the structure's list, and are given only where an element's atoms differ by 0.05 e or more.", "A Bader charge is not an oxidation state: in a salt it's usually smaller, and in an alloy it also counts how the atoms share the space.", "Our own script averages the atoms' charges, and gives any maximum of the density on a bond between two like atoms of a non-metal or metalloid to those atoms.", "The remaining notes are on the crystal's structure and ground state.", "In our tests on oxides, the gap in r²SCAN with a U missed measured ones by 0.5 eV on average, and was about as often too wide as too narrow.", "r²SCAN+U can choose the wrong magnetic order, or give one to a crystal that really has none.", "With a U, an order of the d orbitals can distort a crystal far more than it really does."], "structure": {"cell": {"a": 14.721, "b": 8.629, "c": 8.736, "beta": 123.98}, "sites": [["Ca", "4a", 0, 0.2443, 0], ["Mn", "4a", 0.1394, 0.2443, 0.4341], ["Ti", "4a", 0.3457, 0.2515, 0.0526], ["P", "4a", 0.0957, 0.3924, 0.7338], ["P", "4a", 0.2445, 0.0448, 0.2479], ["P", "4a", 0.3866, 0.3956, 0.7403], ["O", "4a", 0.0032, 0.3118, 0.7381], ["O", "4a", 0.083, 0.4335, 0.2304], ["O", "4a", 0.0902, 0.3471, 0.5607], ["O", "4a", 0.1673, 0.1537, 0.2646], ["O", "4a", 0.1719, 0.0385, 0.5678], ["O", "4a", 0.2027, 0.3343, 0.9118], ["O", "4a", 0.2834, 0.3355, 0.5692], ["O", "4a", 0.3079, 0.064, 0.917], ["O", "4a", 0.3319, 0.145, 0.2486], ["O", "4a", 0.3928, 0.3554, 0.9187], ["O", "4a", 0.393, 0.4255, 0.2392], ["O", "4a", 0.4836, 0.3268, 0.7438]], "relaxed_in": "r²SCAN+U (U = 1.7 eV on Mn and 1.4 eV on Ti)", "starting_structure": "a calculated one from the Materials Project"}, "values": {"mean_charges_e": {"Ca": 1.69, "Mn": 2.0, "Ti": 2.5, "P": 3.9, "O": -1.49}, "charges_of_unlike_sites_e": {"O1": -1.51, "O2": -1.54, "O3": -1.47, "O4": -1.48, "O5": -1.53, "O6": -1.44, "O7": -1.5, "O8": -1.45, "O9": -1.51, "O10": -1.44, "O11": -1.51, "O12": -1.51}, "mean_basin_volumes_Å3": {"Ca": 13.2, "Mn": 7.6, "Ti": 6.9, "P": 2.8, "O": 15.9}}, "ground_state": {"method": "r²SCAN+U", "program": "our DFT code", "energy_above_hull_meV_per_atom": 15, "magnetic_order": "ferromagnetic"}, "notes_on_the_results": {"notes": ["The remaining notes are on the crystal's structure and ground state.", "The crystal's relaxation began in space group R3c with 36 atoms in the primitive cell, and didn't keep that symmetry.", "The gap depends on the magnetic order: on the k-points of the final runs in r²SCAN+U, an order with opposed spins at +3.6 meV per Mn has a gap about 0.4 eV wider than the given order's."]}, "run_times": {"this_property": ["Our DFT code, r²SCAN+U single point with Bader charges (36 atoms, 120 k-points, spin-polarised): 4.5 min on 16 vCPUs (AMD EPYC)."]}}